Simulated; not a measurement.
{"formula": "NaAm3Ti2Sb2O14", "space_group": "C2/m", "property": "effective masses", "method": {"name": "r²SCAN without spin–orbit coupling or phonons, as the bare bands' conductivity masses, averaged over each edge's carriers at 300 K", "program": "The DFT code and BoltzTraP2 26.3.1"}, "notes": ["A carrier's mass is the harmonic mean over directions.", "The distance to the next band is the least at one k-point, among the states within 0.1 eV of the edge.", "A density-of-states mass is that of one band with both spins which would hold as many carriers.", "The moments are held in their order, which a real crystal may have lost at 300 K. Another order, even of nearly the same energy, can halve or double a heavy mass.", "In reality an actinide's 5f bands are much changed by spin–orbit coupling and by correlation, which are left out, so the figures for any edge that is made of them are only a rough guide.", "Coordinates of k are in the reciprocal axes of the conventional cell.", "The remaining notes are on the crystal's structure and ground state.", "Nearly all the compounds of Am from which the hull is built are copies of like elements' compounds, so a missing competing phase is likelier than usual.", "A partly filled 5f shell has several states in r²SCAN, and a calculation can end in one that is up to 0.1 eV per atom above the lowest, with another gap and another ranking of the magnetic orders. In our tests against measurement, r²SCAN bound trivalent americium too weakly, by about 0.8 eV for each Am atom, and tetravalent by 0.4. So it can make americium divalent where it really isn't.", "The ground state's moments on americium are the spins alone, without the orbital moments that spin–orbit coupling brings. In trivalent americium, the usual kind, the orbital moment cancels the spin, so americium may really have no moment.", "r²SCAN puts the filled 5f levels of americium too high and the empty ones too low, so the real gap may be much wider than r²SCAN's, as it was by 1.5 to 2 eV in our tests of three dioxides.", "With spin–orbit coupling a gap in r²SCAN is usually too narrow, so it needn't be nearer the real one than the gap without.", "r²SCAN can choose the wrong magnetic order, or give one to a crystal that really has none."], "caution": "Some of these results are doubtful; see the notes after them.", "structure": {"cell": {"a": 12.581, "b": 7.368, "c": 7.26, "beta": 124.8}, "sites": [["Na", "2a", 0, 0, 0], ["Am", "2c", 0, 0, 0.5], ["Am", "4e", 0.25, 0.25, 0], ["Ti", "2b", 0, 0.5, 0], ["Ti", "2d", 0, 0.5, 0.5], ["Sb", "4f", 0.25, 0.25, 0.5], ["O", "4i", 0.1288, 0, 0.872], ["O", "4i", 0.1745, 0, 0.4257], ["O", "4i", 0.4292, 0, 0.1817], ["O", "8j", 0.124, 0.3004, 0.575], ["O", "8j", 0.1282, 0.3086, 0.1803]], "relaxed_in": "r²SCAN", "starting_structure": "a guess, made by putting other elements into another crystal's structure, with its cell estimated from like compounds, by learned potentials and a fit to DFT's volumes"}, "values": {"electron_mass_mₑ": 7.3, "electron_masses_by_direction_mₑ": {"at 21° from [101]": 6.0, "along b": 7.7, "at 14° from [10−1]": 8.7}, "electron_density_of_states_mass_mₑ": 4.6, "effective_density_of_conduction_states_at_300_K_per_cm3": 2.4e+20, "conduction_bottom_at": "zone-boundary point k = (0, 0, 0.5)", "distance_to_the_next_conduction_band_of_its_spin_eV": 0.01, "distance_to_the_conduction_bottom_of_the_other_spin_eV": 0.19, "hole_mass_mₑ": 5.0, "hole_masses_by_direction_mₑ": {"at 17° from c": 4.2, "along b": 4.3, "at 17° from the normal to the bc plane": 7.6}, "hole_density_of_states_mass_mₑ": 3.2, "effective_density_of_valence_states_at_300_K_per_cm3": 1.4e+20, "valence_top_at": "zone-boundary point k = (1, 0, −0.5)", "distance_to_the_next_valence_band_of_its_spin_eV": 0.0, "distance_to_the_valence_top_of_the_other_spin_eV": 2.63}, "ground_state": {"method": "r²SCAN", "program": "dft", "energy_above_hull_meV_per_atom": 0, "magnetic_order": "ferromagnetic", "kind_of_order_is_decided_in_this_method": false}, "notes_on_the_results": {"notes": ["HSE06 puts the conduction bottom at Γ, so the electrons' masses may differ from these.", "The gap of these bands, 0.48 eV, is well under HSE06's, 2.17, so their edges may be other states than the real ones, or have other shapes.", "The remaining notes are on the crystal's structure and ground state.", "The magnetic order is undecided, since the lowest states are too close to rank with confidence.", "The gap depends on the order: in r²SCAN and on the same k-points, another state, with opposed spins and no net moment, has a gap that is 0.13 eV wider."], "on_the_method": {"known_error": "We have no test on magnets or on bands as narrow as its electrons' and holes', whose masses depend strongly on the functional, and whose real carriers often hop as small polarons."}}, "run_times": {"this_property": ["r²SCAN single point with band energies, 5 runs (22 atoms, 144 k-points, spin-polarised): from 2.0 min (bands at 85 k-points) to 5.9 min (bands at 320 k-points) on 16 vCPUs (Intel Xeon), summing to 19 min.", "BoltzTraP2, band interpolation and Boltzmann transport (22 atoms, 8 bands, 391 irreducible k-points): 9 s on 4 vCPUs (AMD EPYC).", "Together these used 5.0 vCPU-hours."]}}